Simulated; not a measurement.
{"formula": "K2ScSi4O10F", "space_group": "I4/m", "property": "Seebeck coefficient against doping and temperature", "of": {"carriers": "holes"}, "method": {"name": "Boltzmann equation at a constant relaxation time, on HSE06's bands with spin–orbit coupling, as our own script fitted them to its levels and r²SCAN's", "program": "The DFT code and BoltzTraP2 26.3.1", "known_error": "In our only tests with gaps over 1 eV in r²SCAN, on three oxides and TiCoSb, whose gaps reach 2.2 eV, it fell short of all 14 measured coefficients, typically by a third."}, "notes": ["BoltzTraP2 interpolated the bands from 91 k-points that symmetry leaves distinct, and misses further points near the edges by about 2 meV.", "Each mass is that of one parabolic band with as many holes and the same conductivity or Seebeck coefficient.", "The values without an axis are for grains of all orientations side by side.", "While one sign of carrier conducts, the coefficient depends on how the relaxation time changes with energy, and not on its length. The second set of values has scattering in proportion to the density of states, which in doped crystals missed measurements by more, nearly always falling short, and sometimes had the wrong sign.", "The highest power factor is sought among the dopings of 10¹⁷ to 10²¹ per cm³ that give the coefficient the carriers' own sign, and leave the Fermi level within 0.5 eV of the gap.", "Doping only moves the Fermi level in the static crystal's bands, which is crude at 10²¹ per cm³. Phonon drag and polarons are left out, and whether the crystal can be so doped or so heated isn't calculated.", "The remaining notes are on the crystal's structure and ground state.", "The gap in r²SCAN is typically 20 to 30% too narrow, by our tests."], "values": {"net_doping_per_cm3": [1e+18, 1e+19, 1e+20, 1e+21], "seebeck_coefficient_microvolt_per_K": {"300 K": [682, 483, 287, 101], "600 K": [740, 542, 343, 144], "900 K": [767, 569, 370, 169]}, "seebeck_coefficient_with_scattering_by_density_of_states_microvolt_per_K": {"300 K": [628, 430, 235, 60], "600 K": [705, 507, 309, 118], "900 K": [746, 548, 349, 154]}, "seebeck_coefficient_by_axis_microvolt_per_K": {"a": {"300 K": [684, 485, 289, 102], "600 K": [741, 542, 344, 145], "900 K": [767, 568, 370, 168]}, "c": {"300 K": [653, 455, 258, 83], "600 K": [726, 527, 330, 137], "900 K": [774, 576, 378, 186]}}, "conductivity_over_relaxation_time_1e18_per_ohm_m_s": {"300 K": [0.0078, 0.078, 0.78, 6.7], "600 K": [0.0055, 0.055, 0.54, 4.6], "900 K": [0.0039, 0.039, 0.38, 3.3]}, "conductivity_over_relaxation_time_by_axis_1e18_per_ohm_m_s": {"a": {"300 K": [0.011, 0.11, 1.1, 9.6], "600 K": [0.0078, 0.077, 0.76, 6.5], "900 K": [0.0055, 0.055, 0.54, 4.7]}, "c": {"300 K": [0.0015, 0.015, 0.15, 1.0], "600 K": [0.00088, 0.0088, 0.086, 0.68], "900 K": [0.00061, 0.0061, 0.06, 0.51]}}, "fermi_level_below_the_valence_band_top_eV": {"300 K": [-0.14, -0.08, -0.02, 0.07], "600 K": [-0.35, -0.23, -0.11, 0.03], "900 K": [-0.57, -0.39, -0.21, -0.02]}, "conductivity_mass_in_electron_masses": {"300 K": [3.6, 3.6, 3.6, 4.2], "600 K": [5.2, 5.2, 5.2, 6.2], "900 K": [7.3, 7.3, 7.4, 8.5]}, "seebeck_mass_in_electron_masses": {"300 K": [4.3, 4.3, 4.3, 3.6], "600 K": [3.4, 3.4, 3.3, 2.9], "900 K": [2.8, 2.8, 2.7, 2.4]}, "highest_power_factor_over_relaxation_time_1e10_W_per_m_K2_s": {"300 K": 8.9, "600 K": 10, "900 K": 9.9}, "doping_at_that_power_factor_per_cm3": {"300 K": 4e+20, "600 K": 6e+20, "900 K": 7e+20}, "seebeck_coefficient_at_that_power_factor_microvolt_per_K": {"300 K": 170, "600 K": 194, "900 K": 200}, "gap_of_these_bands_eV": 6.56}, "structure": {"cell": {"a": 11.221, "c": 8.169}, "sites": [["K", "8h", 0.1832, 0.1819, 0], ["Sc", "4e", 0, 0, 0.2551], ["Si", "16i", 0.0112, 0.6863, 0.3084], ["O", "8h", 0.183, 0.4466, 0], ["O", "16i", 0.0014, 0.1842, 0.2348], ["O", "16i", 0.1138, 0.6149, 0.2048], ["F", "2a", 0, 0, 0], ["F", "2b", 0, 0, 0.5]], "relaxed_in": "r²SCAN", "starting_structure": "a measured one from the Crystallography Open Database"}, "ground_state": {"method": "r²SCAN", "program": "dft", "energy_above_hull_meV_per_atom": 0, "magnetic_order": "none"}, "notes_on_the_results": {"notes": ["The bands are r²SCAN's, corrected by a fit to HSE06's own levels at 46 k-points. Near the edges the fit misses a point that is left out of it by about 19 meV, on average.", "The bands have a gap of 6.56 eV, against a gap of 5.42 eV in r²SCAN with spin–orbit coupling.", "Within 0.3 eV of their top, the valence bands have maxima at the zone-boundary point k = (1, 0, 0) (one valley) and at Γ (one valley, 0.14 eV lower). Here k is in the reciprocal axes of the conventional cell. Near the conduction band's bottom the fit misses one of HSE06's own levels by 34 meV. Valleys with a barrier of under 15 meV between them count as one."]}, "run_times": {"this_property": ["r²SCAN+SOC single point with band energies, 6 runs (36 atoms, 3×3×3 k-mesh): from 21 s (bands at 4 k-points) to 86 s (bands at 38 k-points) on 16 vCPUs, summing to 5.0 min.", "Gaussian-process model of a hybrid's correction to the bands, 4 runs: 1 to 2 s each on 4 vCPUs (AMD EPYC), summing to 7 s.", "HSE06+SOC single point with band energies, 6 runs (36 atoms, 2×2×2 k-mesh, light settings): from 95 s (bands at 6 k-points) to 3.1 min (bands at 9 k-points) on 32 vCPUs (Intel Xeon), summing to 13 min.", "BoltzTraP2, band interpolation and Boltzmann transport (36 atoms, 19 bands, 91 irreducible k-points): 4 s on 4 vCPUs (AMD EPYC).", "BoltzTraP2, band interpolation and search for valleys (36 atoms, 19 bands, 91 irreducible k-points): 2 s on 4 vCPUs (AMD EPYC).", "Together these used 8.4 vCPU-hours."]}}